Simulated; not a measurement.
{"formula": "SrPb2I6", "space_group": "C2/m", "property": "band gap", "method": {"name": "HSE06, without phonons or spin–orbit coupling, but for the values that name the coupling", "program": "dft", "known_error": "In our tests on 56 compounds of Tl, Pb or Bi, HSE06 without spin–orbit coupling missed the measured gap by 0.5 eV on average, and was usually too wide."}, "notes": ["HSE06's band edges were sought on its k-mesh, at points where the ground state's bands lie at or near their edges, and where its own levels pointed to a narrower gap. So a place that symmetry doesn't fix is usually taken from those bands, and is only rough.", "The change that spin–orbit coupling makes to the gap is from HSE06 made self-consistent with it.", "If this is a halide perovskite, its gap with the coupling is far too narrow: in our tests by 0.5 eV with germanium, and in static cubic cells by 1.1 to 2.1 with tin and 1.5 with lead.", "Coordinates of k are in the reciprocal axes of the conventional cell."], "values": {"band_gap_eV": 3.41, "gap_type": "indirect", "valence_top_at": "near k = (1, 0.24, −0.5)", "conduction_bottom_at": "zone-boundary point k = (1, 0, −0.5)", "least_direct_gap_eV": 3.47, "least_direct_gap_at": "zone-boundary point k = (1, 0, −0.5)", "band_gap_with_spin_orbit_eV": 2.64, "least_direct_gap_with_spin_orbit_eV": 2.67}, "structure": {"cell": {"a": 19.399, "b": 4.63, "c": 8.84, "beta": 99.12}, "sites": [["Sr", "2a", 0, 0, 0], ["Pb", "4i", 0.3324, 0, 0.6629], ["I", "4i", 0.171, 0, 0.0819], ["I", "4i", 0.1636, 0, 0.5928], ["I", "4i", 0.501, 0, 0.7398]], "relaxed_in": "r²SCAN+rVV10", "starting_structure": "a calculated one from the Alexandria database"}, "ground_state": {"method": "r²SCAN+rVV10", "program": "dft", "energy_above_hull_meV_per_atom": 6, "band_gap_eV": 3.03, "band_gap_with_spin_orbit_eV": 2.28, "magnetic_order": "none"}, "run_times": {"this_property": ["HSE06 single point with band energies, 2 runs (9 atoms): 21 s (10 k-points, bands at 3 k-points) and 25 s (15 k-points, bands at 8 k-points) on 16 vCPUs (Intel Xeon).", "HSE06+SOC single point with band energies (9 atoms, 10 k-points, bands at 3 k-points): 2.5 min on 16 vCPUs (Intel Xeon).", "Together these used 52 vCPU-minutes."]}}